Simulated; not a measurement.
{"what": "The least recoil energy that knocks Si off a surface, as in sputtering and in the ion step of plasma atomic layer etching", "surface": "bare NiSi(010), in the setting Pnma, whose b is the shortest axis", "kick": "It's given to the Si atom, 25° from the outward normal, towards one azimuth that was drawn at random from those with no atom straight ahead.", "series": "Other records change the material, its ending, the modifier, its coverage, the kicked atoms or the angle.", "method": "Born–Oppenheimer molecular dynamics in plane-wave PAW DFT, with r²SCAN in VASP, a cutoff of 400 eV and no dipole correction. It has a shifted 2×2 mesh, Gaussian smearing of 0.2 eV, whose free energy it follows, and the PAW files Ni and Si.", "search": "The kicked atoms are given one common velocity, and the rest start still, at 0 K. Velocity Verlet moves them on VASP's forces, with no thermostat and a time step that keeps each move under about 0.1 Å. As bonds stretch, the electrons are solved again from spin-polarised starts, and a lower state is taken. A trial near the threshold then goes back to about where that state became the lower. The energy that it still gains is added to the outward motion of the kicked atoms and their ligands. A trial ends once the leading atom has turned back, or has come clear, with whatever it carries, by 2.5 Å more than the covalent radii's sum and at least 4 Å, or by 0.8 Å less once it's over the whole slab and pulled by under 0.2 eV/Å. One that does neither in 1.6 ps or 700 steps, or that nears the slab's next image, counts as not leaving. One that is clear counts as leaving if it has energy to spare. That is its kinetic energy along the normal, less the binding that remains and the numerical drift of the total energy, of which a hot molecule, or one with atoms that weren't kicked, is charged only its rise's share. The binding comes from the slab and the fragment calculated apart, each neutral and as it stands. Kicks are tried until one that takes it off and one that doesn't lie within 6%. That assumes that a stronger kick never does less, which can fail where the atom runs into others or can take them with it. Where that seemed likely, a weaker kick was tried too.", "limits": "This is one site and one direction, and counts only the first flight. What leaves is taken to be neutral, and the electrons stay in their lowest state that was found. Their total spin is free to change, which a real flight may be too quick for, and would then cost more. There are no vibrations, which would spread the threshold, and no spin–orbit coupling, which would lower it for a heavy open-shell atom. It isn't the ion energy at which sputtering begins, since an ion passes on only part of its energy, and that has to be turned outwards.", "check_against_measurements": "Three thresholds in r²SCAN were checked against electron-beam damage. A threshold's largest part is the energy to free an atom, which was checked by 24 elements' cohesive energies, without zero-point or spin–orbit terms. In r²SCAN those are a mean of 0.36 eV (6%) off, and the differences between elements 0.51 eV (25%), of which 94% have the right sign. The three thresholds meet the marks that were set beforehand, and those differences miss theirs, of 20%. Neither check has a surface of this sort, so it's unchecked.", "slab": "Ni₄₀Si₄₀, over 113 Å². The slab was cut from the bulk crystal, with 5 atomic layers. The lowest 2 are held at the bulk's places. This five-layer slab takes a (1×2) distortion of up to 0.5 Å, which is calculated and not a measured one, and an adsorbate can change it. A search found a rearranged form of the unmodified surface that r²SCAN+rVV10 puts 0.12 eV a cell lower, which wasn't used. Its lattice is r²SCAN+rVV10's, from our DFT code. Its free atoms were relaxed in r²SCAN in VASP, to a largest force of 0.03 eV/Å.", "threshold_in_r²SCAN": {"eV": 8.69, "between_eV": [8.661, 9.137], "found": "where the spare energy vanishes, by interpolation", "the_Si_leaves_just_above_it_as": "Si", "ratio_to_the_frozen_removal_energy": 1.41, "note": "After a kick of 8.661 eV, Si comes clear, but too slowly along the normal to get away. It then still has 2.0 eV of sideways motion, and wasn't followed further, so it might bounce off, and a kick under this threshold remove it in the end."}, "the_kicked_atoms": {"about": "In r²SCAN, before the kick. Bonds are judged by distance, up to 1.25 times the covalent radii's sum, but none is counted between a compound's cations, and only one for an H on a non-metal. Bader's charges scatter by about 0.1 e between like atoms.", "kicked_mass_Da": 28.1, "depth_of_the_Si_under_the_highest_atom_Å": 0.01, "bonds_to_the_rest_Å": {"Si–Ni": [2.22, 2.36, 2.37, 2.38], "Si–Si": [2.46]}, "Bader_charges_e": {"the_kicked_Si": 0.3, "mean_of_the_atoms_that_hold_it": {"Ni": -0.44, "Si": 0.5}}}, "frozen_removal_energy": {"about": "The energy to take the kicked atoms far away with every atom frozen, theirs and the slab's, as single points on the r²SCAN structure. The slab and the free atoms are each neutral, and each the lowest that a few starting spins led to. The other methods start from r²SCAN's electronic states, and only rVV10 has long-range dispersion. Nothing relaxes, so it's more than a desorption energy.", "eV": {"r²SCAN": 6.17, "r²SCAN+rVV10": 6.41, "PBEsol": 6.63, "RPBE": 5.37}, "the_methods": "agree that it costs energy", "spread_eV": 1.26, "spread_%_of_r²SCAN's": 20.4, "moments_in_r²SCAN_μB": {"free Si": 2, "the slab that is left": 0.0}}, "trials_in_r²SCAN": [{"kick_eV": 8.661, "outcome": "Si comes clear, but would fall back", "after_fs": 152, "steps_calculated": 86, "highest_rise_Å": 4.56, "kinetic_energy_along_the_normal_eV": 0.12, "binding_that_remains_eV": 0.13, "spare_eV": -0.03, "gained_by_changes_of_spin_state_eV": 0.03, "drift_of_the_total_energy_%_of_the_kick": 0.3}, {"kick_eV": 9.137, "outcome": "Si leaves", "after_fs": 117, "steps_calculated": 74, "highest_rise_Å": 4.59, "kinetic_energy_along_the_normal_eV": 0.57, "binding_that_remains_eV": 0.13, "spare_eV": 0.42, "gained_by_changes_of_spin_state_eV": 0.04, "drift_of_the_total_energy_%_of_the_kick": 0.3}, {"kick_eV": 9.856, "outcome": "Si leaves", "after_fs": 99, "steps_calculated": 71, "highest_rise_Å": 4.63, "kinetic_energy_along_the_normal_eV": 1.26, "binding_that_remains_eV": 0.12, "spare_eV": 1.11, "gained_by_changes_of_spin_state_eV": 0.01, "drift_of_the_total_energy_%_of_the_kick": 0.3}], "the_slowest_flight_that_left": {"about": "In r²SCAN, after the kick of 9.137 eV. The rise, the kinetic energy and the pull are along the normal, for the centre of mass of the kicked atoms with any ligands that hung on them, less any that have broken away. Their moment is that within the PAW spheres, which hold only part of it.", "columns": ["fs", "rise_Å", "kinetic_energy_eV", "the_cell's_potential_energy_eV", "pull_back_eV_per_Å", "moment_μB"], "rows": [[8.03, 0.57, 7.05, 0.57, 1.33, 0.0], [15.21, 1.06, 6.28, 1.39, 1.85, 0.0], [22.84, 1.54, 5.25, 2.3, 2.44, 0.0], [31.05, 2.0, 4.03, 3.25, 2.73, 0.0], [41.58, 2.51, 2.79, 4.15, 2.17, 0.3], [54.81, 3.03, 1.82, 4.85, 1.57, 0.45], [71.06, 3.54, 1.15, 5.39, 1.03, 0.52], [90.51, 4.03, 0.77, 5.83, 0.54, 0.54], [113.0, 4.51, 0.59, 6.03, 0.23, 0.56]], "hardest_pull_eV_per_Å": 2.74, "at_a_rise_of_Å": 2.08, "as_Si_comes_clear": {"angle_from_the_normal_deg": 63, "kinetic_energy_of_its_sideways_motion_eV": 2.13, "kinetic_energy_of_the_slab_eV": 0.42, "largest_move_of_an_atom_of_the_slab_Å": 0.59}}, "least_energy_of_a_particle_that_could_give_the_kick": {"about": "By the kinematics of one elastic head-on collision, from the r²SCAN threshold. They hold only for one direct hit from behind the atom, as by an electron that has crossed a thin foil, and aren't thresholds for a plasma's ions.", "an_ion_eV": {"He": 19.9, "Ne": 8.93, "Ar": 8.96, "Kr": 11.6, "Xe": 15.0}, "an_electron_keV": 101.0}, "tests_of_the_method": {"The frozen removal energy in r²SCAN on a shifted 3×3 mesh": {"eV": 6.2, "difference_eV": 0.03, "difference_%": 0.6}}, "structure": {"about": "In Å, with atoms counted from 0.", "cell": [[10.179, 0.0, 0.0], [0.0, 11.095, 0.0], [0.0, 0.0, 20.6]], "symbols": ["Ni", "Ni", "Ni", "Ni", "Ni", "Ni", "Ni", "Ni", "Si", "Si", "Si", "Si", "Si", "Si", "Si", "Si", "Ni", "Ni", "Ni", "Ni", "Ni", "Ni", "Ni", "Ni", "Si", "Si", "Si", "Si", "Si", "Si", "Si", "Si", "Ni", "Ni", "Ni", "Ni", "Ni", "Ni", "Ni", "Ni", "Si", "Si", "Si", "Si", "Si", "Si", "Si", "Si", "Ni", "Ni", "Ni", "Ni", "Ni", "Ni", "Ni", "Ni", "Si", "Si", "Si", "Si", "Si", "Si", "Si", "Si", "Ni", "Ni", "Ni", "Ni", "Ni", "Ni", "Ni", "Ni", "Si", "Si", "Si", "Si", "Si", "Si", "Si", "Si"], "positions": [[2.504, 4.502, 2.0], [2.504, 10.049, 2.0], [7.593, 4.502, 2.0], [7.593, 10.049, 2.0], [5.048, 3.819, 2.0], [5.048, 9.367, 2.0], [10.138, 3.819, 2.0], [10.138, 9.367, 2.0], [1.636, 2.305, 2.0], [1.636, 7.853, 2.0], [6.726, 2.305, 2.0], [6.726, 7.853, 2.0], [4.181, 0.468, 2.0], [4.181, 6.016, 2.0], [9.271, 0.468, 2.0], [9.271, 6.016, 2.0], [0.041, 1.728, 3.674], [0.041, 7.276, 3.674], [5.131, 1.728, 3.674], [5.131, 7.276, 3.674], [2.586, 1.046, 3.674], [2.586, 6.593, 3.674], [7.676, 1.046, 3.674], [7.676, 6.593, 3.674], [0.908, 5.079, 3.674], [0.908, 10.626, 3.674], [5.998, 5.079, 3.674], [5.998, 10.626, 3.674], [3.453, 3.242, 3.674], [3.453, 8.79, 3.674], [8.543, 3.242, 3.674], [8.543, 8.79, 3.674], [2.476, 4.4, 5.366], [2.483, 10.138, 5.38], [7.565, 4.4, 5.366], [7.573, 10.137, 5.38], [5.029, 3.727, 5.382], [5.017, 9.462, 5.362], [10.119, 3.728, 5.381], [10.106, 9.462, 5.362], [1.62, 2.203, 5.431], [1.636, 8.007, 5.211], [6.709, 2.203, 5.431], [6.726, 8.006, 5.212], [4.163, 0.568, 5.43], [4.181, 5.86, 5.215], [9.253, 0.568, 5.43], [9.27, 5.86, 5.215], [10.171, 1.669, 7.26], [0.044, 7.255, 6.663], [5.082, 1.669, 7.261], [5.134, 7.255, 6.663], [2.538, 1.095, 7.261], [2.587, 6.611, 6.665], [7.628, 1.095, 7.26], [7.677, 6.611, 6.665], [0.89, 5.15, 6.938], [0.929, 10.546, 7.183], [5.979, 5.15, 6.939], [6.017, 10.545, 7.183], [3.481, 3.321, 7.189], [3.433, 8.715, 6.937], [8.57, 3.32, 7.188], [8.522, 8.715, 6.936], [2.465, 4.947, 8.566], [2.419, 9.685, 8.623], [7.555, 4.946, 8.565], [7.508, 9.684, 8.623], [4.971, 4.183, 8.631], [5.005, 8.918, 8.564], [10.06, 4.183, 8.631], [10.095, 8.919, 8.563], [1.585, 2.761, 8.646], [1.73, 7.455, 8.623], [6.674, 2.761, 8.645], [6.82, 7.454, 8.623], [4.128, 0.008, 8.652], [4.278, 6.412, 8.623], [9.217, 0.008, 8.651], [9.368, 6.411, 8.622]], "held_atoms": [0, 1, 2, 3, 4, 5, 6, 7, 8, 9, 10, 11, 12, 13, 14, 15, 16, 17, 18, 19, 20, 21, 22, 23, 24, 25, 26, 27, 28, 29, 30, 31], "kicked_atoms": [72], "direction_of_the_kick": [0.366, 0.212, 0.906], "moves_of_over_0.2_Å_by_the_end_of_the_trial_at_9.137_eV": {"Ni 48": [0.02, -0.07, -0.2], "Ni 52": [0.08, -0.16, -0.15], "Si 56": [0.19, -0.15, 0.18], "Si 60": [-0.42, -0.1, 0.4], "Si 62": [0.2, 0.04, 0.13], "Ni 64": [0.02, 0.21, 0.41], "Ni 70": [0.16, 0.08, 0.21], "Si 72": [2.97, 3.0, 4.59], "Si 74": [-0.05, 0.08, -0.21]}}, "run_times": ["r²SCAN relaxation in VASP (80 atoms): 1,479 s on 32 vCPUs (Intel Xeon).", "single point in VASP (r²SCAN), 7 runs (79 to 80 atoms): 190 to 788 s each on 32 vCPUs (AMD EPYC, Intel Xeon).", "single points of a free atom or molecule in VASP, in several spin states (r²SCAN) (1 atoms): 33 s on 16 vCPUs (AMD EPYC).", "a leg of a r²SCAN trajectory in VASP, 17 runs (80 atoms): 2,500 to 10,713 s each on 32 vCPUs (AMD EPYC, Intel Xeon).", "single points in VASP (r²SCAN, r²SCAN+rVV10, PBEsol, RPBE), 2 runs (79 to 80 atoms): 389 to 555 s each on 32 vCPUs (AMD EPYC).", "single points of a free atom or molecule in VASP, in several spin states (r²SCAN, r²SCAN+rVV10, PBEsol, RPBE) (1 atoms): 51 s on 16 vCPUs (AMD EPYC).", "r²SCAN single point in VASP, with Bader's charges by critic2 (80 atoms): 223 s on 32 vCPUs (Intel Xeon)."]}